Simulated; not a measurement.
{"formula": "Ca3Pd2Cu", "space_group": "Pnma", "property": "plasma frequency and Fermi velocity", "method": {"name": "r²SCAN", "program": "The DFT code and BoltzTraP2 26.3.1", "known_error": "In our tests on 28 metals, its plasma frequencies missed the measured ones by 13% in the median and were mostly too high, most of all in the magnets Fe and FeSn, at 1.7 and 2.6 times the measured."}, "notes": ["BoltzTraP2 interpolated the bands from 1212 irreducible k-points. The sums over the Fermi surface are at 300 K, without spin–orbit coupling. The plasma frequency is Drude's, unscreened. All electrons are taken to have one mean free path λ, which isn't calculated. Correlations that make electrons heavier are left out."], "values": {"plasma_frequency_eV": 2.56, "rms_fermi_velocity_1e5_m_per_s": 3.4, "resistivity_times_mean_free_path_1e-16_ohm_m2": 27.9, "lowest_plasma_frequency_eV": 2.28, "highest_plasma_frequency_eV": 2.7, "resistivity_times_mean_free_path_along_best_axis_1e-16_ohm_m2": 23.9, "resistivity_times_mean_free_path_along_worst_axis_1e-16_ohm_m2": 36.4}, "structure": {"cell": {"a": 11.613, "b": 4.232, "c": 11.493}, "sites": [["Ca", "4c", 0.0532, 0.25, 0.1226], ["Ca", "4c", 0.2092, 0.25, 0.8054], ["Ca", "4c", 0.3819, 0.25, 0.0591], ["Pd", "4c", 0.3047, 0.25, 0.5004], ["Pd", "4c", 0.4752, 0.25, 0.81], ["Cu", "4c", 0.1275, 0.25, 0.3722]], "relaxed_in": "r²SCAN", "starting_structure": "a calculated one from the Alexandria database"}, "ground_state": {"method": "r²SCAN", "program": "dft", "energy_above_hull_meV_per_atom": 29, "magnetic_order": "none"}, "notes_on_the_results": {"notes": ["The plasma frequency is 2.70 eV along c, 2.68 along b and 2.28 along a, with a root mean square of 2.56. On their own k-mesh, these sums have 0.51 states per eV and atom at the Fermi level.", "The resistivity times λ is 23.9 × 10⁻¹⁶ Ω m² along b, 26.3 along c and 36.4 along a, with a harmonic mean of 27.9."]}, "run_times": {"this_property": ["r²SCAN single point with band energies, 11 runs (24 atoms, 90 k-points): from 58 s (bands at 32 k-points) to 2.1 min (bands at 320 k-points) on 16 vCPUs, summing to 16 min.", "BoltzTraP2, band interpolation and Boltzmann transport, 5 runs (24 atoms, 10 bands): from 3 s (32 irreducible k-points) to 13 s (1,212 irreducible k-points) on 4 vCPUs (Intel Xeon), summing to 28 s.", "Together these used 4.2 vCPU-hours."]}}